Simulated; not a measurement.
{"formula": "La6RhSe3S2", "space_group": "C2/m", "property": "optical response and colour of a metal", "method": {"name": "r²SCAN+rVV10", "program": "dft", "known_error": "In our tests on 21 metals, its reflectance near 633 nm missed the measured one by 4 percentage points in the median, but by 19 to 28 in copper, TiN and AuAl₂, and in an earlier test by 38 in VN."}, "notes": ["The spectrum is that of independent particles, without local fields or spin–orbit coupling. The free electrons' damping isn't calculated, but taken as 0.1 eV. The transitions between bands are smeared by 0.1 eV, and their lifetimes, which would smooth peaks and dips, are left out.", "A reflectance is a flat surface's at normal incidence, and the colour is that of its mirror reflection in daylight. They and ε are means over polarisations. The film is free-standing and has that mean ε, and the sunlight is AM1.5G. The sphere is far smaller than the wavelength, and a value for a range is a mean over photon energy. The dip is the lowest clear local minimum from 390 to 750 nm, and its place is only rough.", "r²SCAN+rVV10 misplaces the f levels of La, so the transitions from or to them are unreliable.", "The lowest plasmon is taken as the first energy at which ε₁ rises through zero with an ε₂ under 2, or under 5 if that zero is sharp. The strongest peak of energy loss can lie far higher. Over 8 eV ε₁ often grazes zero, so the plasmon can be many eV wide, and another zero could have counted. Its energy hasn't been tested against measurement."], "values": {"unscreened_plasma_energy_of_free_electrons_eV": 2.36, "least_unscreened_plasma_energy_over_polarisations_eV": 1.97, "polarisation_of_plasmon_and_onset": "in the direction in which the crystal conducts best", "lowest_plasmon_eV": 11.6, "interband_onset_eV": null, "reflectance_percent": {"450 nm": 29, "550 nm": 20, "633 nm": 25, "650 nm": 26}, "permittivity_at_633_nm": {"ε1": 1.1, "ε2": 4.2}, "dip_in_reflectance": {"wavelength_nm": 570, "reflectance_percent": 20}, "interband_ε2": {"0.5 eV": 55, "0.75 eV": 30, "1 eV": 20, "1.25 eV": 11, "1.5 eV": 6.8, "2 eV": 4.1, "3 eV": 7.1, "5 eV": 7.3}, "colour_CIELAB": {"L*": 54, "a*": 8, "b*": -12, "C*": 14}, "sunlight_absorbed_by_an_opaque_piece_percent": 55, "daylight_through_a_10_nm_film_percent": 64, "width_of_hyperbolic_range_eV": 0.0, "absorption_of_a_small_sphere_in_water_um2_per_um3": {"400 to 700 nm": 19, "700 to 1350 nm": 16}, "mean_interband_ε2_from_800_to_2500_nm": 22}, "structure": {"cell": {"a": 18.641, "b": 4.192, "c": 8.541, "beta": 103.76}, "sites": [["La", "4i", 0.1643, 0, 0.0904], ["La", "4i", 0.1695, 0, 0.575], ["La", "4i", 0.4977, 0, 0.7672], ["Rh", "2a", 0, 0, 0], ["Se", "2c", 0, 0, 0.5], ["Se", "4i", 0.3321, 0, 0.1683], ["S", "4i", 0.3326, 0, 0.666]], "relaxed_in": "r²SCAN+rVV10", "starting_structure": "a calculated one from the Alexandria database"}, "ground_state": {"method": "r²SCAN+rVV10", "program": "dft", "energy_above_hull_meV_per_atom": 24, "magnetic_order": "none"}, "notes_on_the_results": {"notes": ["The free electrons' plasma energy is 2.36 eV (2.9 along b, 2.1 at 36° from c and 2.0 at 50° from a). The plasmon is given for light polarised in the direction in which the crystal conducts best. That polarisation's ε₁ first rises through zero at 1.72 eV, but with an ε₂ of 5.0 that is too damped to count as a plasmon. The lowest zero that is sharp, or has little loss, is the plasmon at 11.60 eV.", "Up to 8 eV, the mean ε₂ of the transitions between bands has local peaks of 7.7 at 2.9 eV and 9.3 at 5.4 eV. For light polarised in the direction in which the crystal conducts best, the ε₂ of the transitions between bands is already over 1 at 0.3 eV, the lowest energy that is looked at, so no onset is given. A clear window, in which it stays under 1 just above the plasmon, is looked for only where the plasmon lies under 5 eV.", "At 633 nm, by axis, ε is −0.17 + 4.3i at 28° from a, 1.1 + 3.8i at 14° from c and 2.4 + 4.6i along b. Depending on the polarisation, the reflectance runs from 22 to 30%, a contrast of 8 points.", "Between 0.5 and 5 eV, a small sphere of it in water absorbs with its most prominent peak at 1.69 eV, where its cross-section for each volume is 36 μm² per μm³ and ε is −2.5 + 3.8i for the polarisation that absorbs most. The sphere's plasmon needs ε₁ near −3.5 and a small ε₂.", "From 5.97 eV to 6.97 eV, ε₁ is negative for one polarisation and positive for another, and that is the widest of several such stretches. But to count as hyperbolic it has to be larger in size than ε₂ in both, and no such range is 0.05 eV wide. Within that stretch it comes nearest at 6.08 eV, where ε is −0.63 + 8.2i along b and 0.68 + 8.3i nearly perpendicular to the ab plane."]}, "run_times": {"this_property": ["r²SCAN+rVV10 single point with independent-particle optics (12 atoms, 192 k-points, 96-point k-mesh for the optics, 239 bands, k·p interpolation between the k-points): 76 s on 16 vCPUs (AMD EPYC)."]}}